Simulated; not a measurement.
{"formula": "Zr6RhZn", "space_group": "R-3", "property": "electric field gradients and quadrupole couplings", "method": {"name": "r²SCAN", "program": "dft", "known_error": "In our tests on 74 crystals, 83 quadrupole couplings of various elements lay typically 10% from the measured ones, and within 25% four times in five, though small ones can be far off."}, "notes": ["The gradients are for atoms at rest. Vzz is the tensor's principal value of largest size. A coupling is the size of eQVzz/h, for the isotope's tabulated quadrupole moment Q (Stone, IAEA, INDC(NDS)-0833, 2021)."], "caution": "Some of these results are doubtful; see the notes after them.", "values": {"sites": {"Zr": {"Vzz_1e21_V_per_m2": 11.8, "asymmetry": 0.52, "isotope": "91Zr", "quadrupole_coupling_size_MHz": 50.1, "highest_NQR_line_MHz": 14.3}, "Rh": {"Vzz_1e21_V_per_m2": 4.41, "asymmetry": 0.0}, "Zn": {"Vzz_1e21_V_per_m2": 0.08, "asymmetry": 0.0, "Vzz_axis": "along c", "isotope": "67Zn", "quadrupole_coupling_size_MHz": 0.242, "highest_NQR_line_MHz": 0.073}}}, "structure": {"cell": {"a": 7.994, "c": 8.885}, "sites": [["Zr", "18f", 0.0085, 0.2412, 0.2348], ["Rh", "3a", 0, 0, 0], ["Zn", "3b", 0, 0, 0.5]], "relaxed_in": "r²SCAN", "starting_structure": "a calculated one from the Alexandria database"}, "ground_state": {"method": "r²SCAN", "program": "dft", "energy_above_hull_meV_per_atom": 84, "magnetic_order": "none"}, "notes_on_the_results": {"notes": ["At Zn, a coarser mesh of k-points changes the gradient by 9%.", "At Zr and Rh, a coarser mesh of k-points may change the gradient by up to a quarter, or by 0.04 × 10²¹ V/m² where it is small."]}, "run_times": {"this_property": ["r²SCAN single point with electric field gradients, 2 runs (8 atoms): 12 s (1,088 k-points) and 25 s (2,662 k-points) on 16 vCPUs (AMD EPYC)."]}}